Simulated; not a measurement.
{"formula": "Gd3SbO3", "space_group": "C2/m", "property": "lattice thermal conductivity", "of": {"temperature_K": 600}, "method": {"name": "the phonons' Boltzmann equation with three-phonon, four-phonon and isotope scattering but none by spins, and wave-like tunnelling between branches, on forces from r²SCAN", "program": "The DFT code, phono3py 4.13 and FourPhonon 1.3, with our own scripts for the force constants", "known_error": "In our test of r²SCAN near 300 K on 7 crystals with such strongly damped phonons, it was typically a factor of 1.4 from the measured value, and mostly too low. None of those was a metal or a magnet, or held hydrogen."}, "notes": ["The conductivity is a mean over directions, for the perfect lattice as it is at 0 K, whether or not that survives to this temperature.", "The force constants were fitted to the forces in 50 randomly displaced supercells, with Born charges found by perturbation theory with PBEsol, on the crystal as relaxed in that.", "The strongest bonds set the cubic forces' share, which says little of a loosely held atom.", "The carriers' medians are weighted by the heat that each mode carries, and that of the free path needn't be the product of the other two. These medians follow whichever modes still carry the heat, so more scattering can raise them.", "Branches are counted from the lowest at each wavevector.", "The phonons' mesh has 650 wavevectors, and a listed mode's share of the heat is that of all its equivalent wavevectors together. The modes nearest Γ also stand for the longer waves that the mesh misses, so their shares, and those of the lowest frequencies, depend on the mesh. The four-phonon rates are sampled at random, so the lifetime and share of a mode that is scattered mostly that way can be far off.", "Tunnelling between branches is in the conductivity, and is left out of the shares of the heat and of the medians.", "An element's sites are numbered in the order in which the structure lists them.", "The heat capacity and the diffusivity too are the vibrations' alone.", "Wavevectors q are in the reciprocal axes of the conventional cell.", "The values leave out spin–orbit coupling.", "The remaining notes are on the crystal's structure and ground state.", "r²SCAN can choose the wrong magnetic order, or give one to a crystal that really has none."], "caution": "Some of these results are doubtful; see the notes after them.", "structure": {"cell": {"a": 13.265, "b": 3.913, "c": 11.856, "beta": 118.58}, "sites": [["Gd", "4i", 0.1195, 0, 0.4423], ["Gd", "4i", 0.1286, 0, 0.8995], ["Gd", "4i", 0.3442, 0, 0.7932], ["Sb", "4i", 0.3796, 0, 0.3188], ["O", "4i", 0.0632, 0, 0.1969], ["O", "4i", 0.3105, 0, 0.5903], ["O", "4i", 0.338, 0, 0.9869]], "relaxed_in": "r²SCAN", "starting_structure": "a measured one from the Crystallography Open Database"}, "values": {"conductivity_W_per_m_K": 1.4, "conductivity_by_axis_W_per_m_K": {"a": 1.2, "b": 1.9, "c": 1.1}, "isotopically_pure_conductivity_W_per_m_K": 1.4, "conductivity_in_100_nm_grains_W_per_m_K": 1.2, "conductivity_by_axis_within_one_100_nm_grain_W_per_m_K": {"a": 0.98, "b": 1.6, "c": 0.96}, "frequency_below_which_heat_is_carried_in_100_nm_grains_cm-1": {"50%": 52, "90%": 164}, "percent_of_heat_by_the_lowest_three_branches_in_100_nm_grains": 56, "lattice_thermal_diffusivity_mm2_per_s": 0.66, "isochoric_heat_capacity_MJ_per_m3_K": 2.08, "heat_carriers": {"median_free_path_nm": 10, "median_speed_km_per_s": 2.1, "median_lifetime_ps": 4.7, "percent_of_heat_capacity_that_carries_half_the_heat": 0.94}, "frequency_below_which_heat_is_carried_cm-1": {"50%": 46, "90%": 151}, "percent_of_heat_by_frequency_cm-1": {"0 to 50": 54, "50 to 100": 26, "100 to 150": 10, "150 to 200": 4, "200 to 250": 1, "250 to 300": 1, "over 300": 5}, "percent_of_heat_by_branch": {"1": 18, "2": 22, "3": 23, "4": 4, "5": 4, "6": 3, "7 to 42": 27}, "modes_that_carry_the_most_heat": [{"branch": 3, "at": "q = (0, 1/13, 0)", "equivalent_wavevectors": 2, "frequency_cm-1": 31, "speed_km_per_s": 4.7, "lifetime_ps": 21, "percent_of_heat": 4.2}, {"branch": 3, "at": "q = (1/5, 1/13, 0)", "equivalent_wavevectors": 4, "frequency_cm-1": 40, "speed_km_per_s": 4.4, "lifetime_ps": 10, "percent_of_heat": 2.9}, {"branch": 3, "at": "q = (1/5, 0, −1/5)", "equivalent_wavevectors": 2, "frequency_cm-1": 27, "speed_km_per_s": 4.2, "lifetime_ps": 20, "percent_of_heat": 2.7}, {"branch": 3, "at": "q = (1/5, 1/13, −1/5)", "equivalent_wavevectors": 4, "frequency_cm-1": 40, "speed_km_per_s": 4.3, "lifetime_ps": 7.4, "percent_of_heat": 1.9}, {"branch": 2, "at": "q = (1/5, 1/13, −1/5)", "equivalent_wavevectors": 4, "frequency_cm-1": 22, "speed_km_per_s": 2.3, "lifetime_ps": 25, "percent_of_heat": 1.9}, {"branch": 3, "at": "q = (1/5, 0, 0)", "equivalent_wavevectors": 2, "frequency_cm-1": 26, "speed_km_per_s": 4.4, "lifetime_ps": 13, "percent_of_heat": 1.8}, {"branch": 3, "at": "q = (0, 1/13, 1/5)", "equivalent_wavevectors": 4, "frequency_cm-1": 41, "speed_km_per_s": 4.2, "lifetime_ps": 6.5, "percent_of_heat": 1.6}, {"branch": 2, "at": "q = (0, 0, 1/5)", "equivalent_wavevectors": 2, "frequency_cm-1": 15, "speed_km_per_s": 2.4, "lifetime_ps": 31, "percent_of_heat": 1.4}], "heat_capacity_weighted_anharmonic_linewidth_percent_of_frequency": 7.2, "cubic_forces_at_classical_thermal_displacements_percent_of_harmonic": 24, "four_phonon_percent_of_heat_carrying_phonons_scattering": 18, "tunnelling_percent_of_conductivity": 23}, "ground_state": {"method": "r²SCAN", "program": "dft", "energy_above_hull_meV_per_atom": 13, "magnetic_order": "antiferromagnetic"}, "notes_on_the_results": {"notes": ["The forces are those of the antiferromagnetic state that was calculated, at 0 K. Its spins then have less symmetry than the crystal, so the fit averages the force constants over their domains, and misses the harmonic forces by 0.5%. Heat that the spins carry is left out, and so is their scattering of phonons. That scattering would lower the lattice's part, above all where the spins are disordered. In our test at 300 K, MnF₂, MnO and MnTe, and NiO and Fe₂O₃ with a U, came out at 0.7 to 1.4 times their measured conductivities, but Cr₂O₃ at 3.4 times.", "The conductivity would be 20% higher without four-phonon scattering, and unchanged in the relaxation-time approximation.", "Our own correction for the longest sound waves, which phono3py's mesh samples poorly, gives 10% of the conductivity.", "The grains' walls are taken to scatter every phonon. The conductivity in grains includes 0.32 W/(m K) of tunnelling, which was calculated again with the walls' scattering added to the modes' widths. The values by axis within one grain include tunnelling.", "Tunnelling isn't calculated again for the mean values without four-phonon scattering and with one isotope of each element, but is held at 0.32 W/(m K).", "By the fitted force constants, the lowest optical mode at Γ is 51 cm⁻¹, with 80% of its kinetic energy on Gd (44% on Gd3 and 31% on Gd2) and 17% on Sb; and the lowest mode of the waves that double the cell, at q = (0, 0, 1/2), is 34 cm⁻¹, moving the atoms mostly along a, with 81% of its kinetic energy on Gd (40% on Gd3 and 35% on Gd2) and 13% on Sb. Under 40 cm⁻¹ the fit can be off by tens of cm⁻¹, and can hide a weak instability. A mode can be low because its atoms are heavy, so these shares needn't show which atom is held most loosely.", "At 600 K its phonons are strongly damped. Heat then also shifts their frequencies, which is left out, and can change the value by a third or more.", "A separate calculation of its harmonic spectrum, by frozen waves, found no imaginary mode at its own wavevectors.", "The remaining notes are on the crystal's structure and ground state.", "At its size, the gap in r²SCAN is typically 20 to 40% too narrow, by our tests, and can be under half the real one."]}, "run_times": {"this_property": ["Drawing of randomly displaced supercells: 2 s on 4 vCPUs (AMD EPYC).", "r²SCAN single point, 54 runs (spin-polarised): from 44 s (84 atoms, 4 k-points) to 5.6 min (140 atoms, 2×2×2 k-mesh) on 16 vCPUs, summing to 2.2 h.", "PBEsol single point, 3 runs (28 atoms, spin-polarised): from 13 s (18 k-points) to 48 s (96 k-points) on 16 vCPUs (AMD EPYC), summing to 97 s.", "PBEsol relaxation (28 atoms, 40 k-points, spin-polarised, 6 steps): 52 s on 16 vCPUs (AMD EPYC).", "PBEsol single point with band energies, 2 runs (28 atoms, 90 k-points, spin-polarised): 49 s (bands at 23 k-points) and 1.8 min (bands at 145 k-points) on 16 vCPUs (AMD EPYC).", "PBEsol DFPT permittivity and Born charges with their ground state (28 atoms, 90 k-points, 162-point k-mesh for the density and further k-points of its own for the field's response, spin-polarised): 23 min on 32 vCPUs (Intel Xeon).", "phono3py and FourPhonon, phonon Boltzmann transport with three-phonon scattering and randomly sampled four-phonon processes, after a fit of force constants to given forces (14 atoms, 650 three-phonon q-points): 7.0 min on 16 vCPUs (AMD EPYC).", "Together these used 51 vCPU-hours."]}}